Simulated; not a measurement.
{"formula": "Hf3Pd2Zn4", "space_group": "C2/m", "property": "relaxed structure and formation energy", "method": {"name": "r²SCAN", "program": "dft", "known_error": "On alloys and other crystals with few anions or none in our tests, it missed measured formation enthalpies by 0.05 eV per atom and volumes by 1.5% on average. Its competing phases and elements may have used any of our builds. Put on one zero, their energies agreed within 0.13 meV per atom in nine of ten, but about one magnetic run in fifty ended in another state."}, "notes": ["A learned potential took the relaxation's first steps, and DFT finished it. No distortion of lower symmetry was looked for, except any that an order of spins or orbitals brings, so the crystal may be unstable against one.", "The values with spin–orbit coupling rest on a further run, with no atom moved. All the others leave it out.", "The hull is built from a list of measured and predicted phases of these elements, in the same method. Most of those were relaxed by a learned potential and then loosely by DFT, which in a few left the potential's cell as it was.", "In our tests the cohesive energies of 22 transition metals missed by 0.4 eV per atom on average, and a compound carries its elements' errors in proportion.", "The states at the Fermi level are averaged over about 0.1 eV.", "A label such as Hf1 counts that element's sites, in the structure's order.", "The formation energy is relative to hcp Hf, fcc Pd (ferromagnetic in r²SCAN, unlike the real metal; the moments lower that metal by about 10 meV per Pd atom) and hcp Zn.", "Our list of phases has no other structure of this formula, so none was compared."], "structure": {"cell": {"a": 9.67, "b": 4.455, "c": 8.189, "beta": 123.32}, "sites": [["Hf", "2a", 0, 0, 0], ["Hf", "4i", 0.332, 0, 0.3348], ["Pd", "4i", 0.3868, 0, 0.7219], ["Zn", "4i", 0.0553, 0, 0.3914], ["Zn", "4i", 0.2819, 0, 0.9524]], "relaxed_in": "r²SCAN", "before_relaxation": {"source": "a calculated one from the Alexandria database", "space_group": "C2/m", "cell": {"a": 9.788, "b": 4.492, "c": 8.25, "beta": 123.73}, "sites": [["Hf", "2a", 0, 0, 0], ["Hf", "4i", 0.3316, 0, 0.3353], ["Pd", "4i", 0.3864, 0, 0.7215], ["Zn", "4i", 0.0548, 0, 0.3908], ["Zn", "4i", 0.2824, 0, 0.9528]]}}, "values": {"formation_energy_eV_per_atom": -0.441, "energy_above_hull_meV_per_atom": 44, "cohesive_energy_eV_per_atom": 4.13, "band_gap_eV": 0.0, "states_at_fermi_level_per_eV_per_atom": 0.5, "unenhanced_sommerfeld_coefficient_mJ_per_K2_per_mol_of_atoms": 1.18, "density_g_per_cm3": 11.38, "volume_Å3_per_atom": 16.37, "magnetic_order": "none", "formation_energy_with_spin_orbit_eV_per_atom": -0.438, "band_gap_with_spin_orbit_eV": 0.0, "states_at_fermi_level_with_spin_orbit_per_eV_per_atom": 0.5, "dimensions_of_bonding": 3, "is_polar": false, "nearest_neighbours_Å": {"Zn–Zn": 2.53, "Pd–Zn": 2.59, "Hf–Hf": 2.86}, "neighbours": {"Hf1": "2 Hf at 2.86 Å, 4 Pd at 2.93 Å and 8 Zn (4 at 2.94, 2 at 2.95 and 2 at 2.96 Å)", "Hf2": "2 Hf at 2.86 and 2.87 Å, 8 Zn at 2.89 to 2.98 Å and 4 Pd (1 at 2.91, 2 at 2.93 and 1 at 3.00 Å)", "Pd": "5 Zn (3 at 2.59, 1 at 2.83 and 1 at 2.84 Å) and 6 Hf (1 at 2.91, 4 at 2.93 and 1 at 3.00 Å)", "Zn1": "2 Zn at 2.53 and 2.91 Å, 3 Pd (2 at 2.59 and 1 at 2.84 Å) and 6 Hf (2 at 2.91, 1 at 2.95 and 3 at 2.96 Å)", "Zn2": "3 Zn (2 at 2.55 and 1 at 2.91 Å), 2 Pd at 2.59 and 2.83 Å and 6 Hf at 2.89 to 2.98 Å"}, "shortest_distances_of_other_pairs_Å": {"Pd–Pd": 3.82}, "lowest_mixture_of_other_formulas": [{"formula": "HfPdZn", "space_group": "Cmcm", "share_of_atoms": 0.667, "formation_energy_eV_per_atom": -0.584, "structure_is_from": "OQMD"}, {"formula": "HfZn2", "space_group": "Fd-3m", "share_of_atoms": 0.333, "formation_energy_eV_per_atom": -0.288, "structure_is_from": "the Materials Project"}], "energy_above_that_mixture_meV_per_atom": 44}, "notes_on_the_results": {"notes": ["No lower state came from starting with parallel or opposed spins."]}, "run_times": {"relaxation_and_ground_state": ["The learned potential PET-MAD, first guess at the structure, which DFT may not use (9 atoms): 11 s on 4 vCPUs (AMD EPYC).", "r²SCAN single point, 3 runs (9 atoms): from 14 s (240 k-points, light settings) to 26 s (72 k-points, spin-polarised) on 4 vCPUs (AMD EPYC), summing to 55 s.", "r²SCAN single point, 9 runs: from 11 s (9 atoms, 240 k-points, spin-polarised, light settings) to 21 s (18 atoms, 120 k-points, spin-polarised, light settings) on 16 vCPUs (AMD EPYC), summing to 2.3 min.", "r²SCAN relaxation (9 atoms, 288 k-points, 9 steps): 19 s on 16 vCPUs (AMD EPYC).", "r²SCAN single point with band energies (9 atoms, 324 k-points, bands at 414 k-points): 22 s on 16 vCPUs (AMD EPYC).", "r²SCAN single point with density of states (9 atoms, 162 k-points, 1,296-point k-mesh for the density of states): 14 s on 16 vCPUs (AMD EPYC).", "r²SCAN+SOC single point with density of states (9 atoms, 162 k-points, 1,296-point k-mesh for the density of states): 58 s on 16 vCPUs (AMD EPYC).", "Together these used 71 vCPU-minutes."]}}